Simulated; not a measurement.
{"formula": "ZnPtTeO6", "space_group": "P-31c", "property": "infrared spectrum", "method": {"name": "r²SCAN, from the harmonic vibrations at Γ and the Born charges", "program": "dft", "known_error": "In our tests of r²SCAN on 200 measured infrared and Raman lines of 41 crystals, half of the frequencies were within 1.6% and nine in ten within 7%, soft ones worst, but no intensity was compared with a measurement."}, "notes": ["By symmetry, the optical modes are 3A1g + 8Eg, seen in Raman spectra alone; 5A2u + 9Eu, seen in infrared spectra alone; and 4A1u + 5A2g, seen in neither.", "Only a few kinds of bond are examined in naming a mode's motion, so it may also stretch others.", "The lines are at their harmonic, transverse frequencies. Stability away from Γ wasn't calculated. Intensities are areas, averaged over directions and for a mole of the formula as it's written. A relative one has the largest as 100, and is null where symmetry forbids the line. Brackets give the direction of the field that is absorbed. Only the main shares of the kinetic energy are given.", "The values leave out spin–orbit coupling.", "The remaining notes are on the crystal's structure and ground state.", "The gap of an oxide of Zn, Cd, In or tetravalent Sn in r²SCAN is often half the real one."], "values": {"infrared_active_lines": 14, "strongest_line_cm-1": 532, "its_intensity_km_per_mol": 3046, "total_intensity_km_per_mol": 4957, "highest_polar_longitudinal_frequency_cm-1": 688, "lines": [{"frequency_cm-1": 67, "symmetry": "Eg", "relative_intensity": null, "raman_active": true, "kinetic_energy": "Pt 50%, Te 29%, O 21%"}, {"frequency_cm-1": 117, "symmetry": "A2g", "relative_intensity": null, "raman_active": false, "kinetic_energy": "Pt 68%, Te 17%, O 15%"}, {"frequency_cm-1": 125, "symmetry": "A2u (∥ c)", "relative_intensity": 7, "raman_active": false, "kinetic_energy": "Zn 74%, Pt 17%"}, {"frequency_cm-1": 131, "symmetry": "Eu (⊥ c)", "relative_intensity": 0, "raman_active": false, "kinetic_energy": "Zn 97%"}, {"frequency_cm-1": 149, "symmetry": "Eu (⊥ c)", "relative_intensity": 8, "raman_active": false, "kinetic_energy": "Zn 86%"}, {"frequency_cm-1": 170, "symmetry": "A2g", "relative_intensity": null, "raman_active": false, "kinetic_energy": "Te 70%, Pt 22%"}, {"frequency_cm-1": 183, "symmetry": "A2u (∥ c)", "relative_intensity": 0, "raman_active": false, "kinetic_energy": "Te 56%, Pt 27%"}, {"frequency_cm-1": 183, "symmetry": "A1u", "relative_intensity": null, "raman_active": false, "kinetic_energy": "Zn 99%"}, {"frequency_cm-1": 237, "symmetry": "Eu (⊥ c)", "relative_intensity": 0, "raman_active": false, "kinetic_energy": "O 94%"}, {"frequency_cm-1": 263, "symmetry": "A2u (∥ c)", "relative_intensity": 0, "raman_active": false, "kinetic_energy": "O 90%"}, {"frequency_cm-1": 280, "symmetry": "Eg", "relative_intensity": null, "raman_active": true, "kinetic_energy": "O 45%, Te 33%, Pt 22%"}, {"frequency_cm-1": 297, "symmetry": "Eu (⊥ c)", "relative_intensity": 5, "raman_active": false, "kinetic_energy": "Te 56%, Pt 30%"}, {"frequency_cm-1": 308, "symmetry": "A2g", "relative_intensity": null, "raman_active": false, "kinetic_energy": "O 97%"}, {"frequency_cm-1": 311, "symmetry": "Eg", "relative_intensity": null, "raman_active": true, "kinetic_energy": "O 61%, Te 27%"}, {"frequency_cm-1": 345, "symmetry": "Eu (⊥ c)", "relative_intensity": 9, "raman_active": false, "kinetic_energy": "O 93%"}, {"frequency_cm-1": 368, "symmetry": "A1u", "relative_intensity": null, "raman_active": false, "kinetic_energy": "O 100%"}, {"frequency_cm-1": 381, "symmetry": "Eg", "relative_intensity": null, "raman_active": true, "kinetic_energy": "O 93%"}, {"frequency_cm-1": 402, "symmetry": "A1g", "relative_intensity": null, "raman_active": true, "kinetic_energy": "O 100%"}, {"frequency_cm-1": 532, "symmetry": "Eu (⊥ c)", "relative_intensity": 100, "raman_active": false, "kinetic_energy": "O 87%", "motion": "stretches Pt–O"}, {"frequency_cm-1": 540, "symmetry": "Eg", "relative_intensity": null, "raman_active": true, "kinetic_energy": "O 93%", "motion": "stretches Pt–O"}, {"frequency_cm-1": 548, "symmetry": "A2g", "relative_intensity": null, "raman_active": false, "kinetic_energy": "O 93%", "motion": "stretches Te–O and Pt–O"}, {"frequency_cm-1": 561, "symmetry": "Eg", "relative_intensity": null, "raman_active": true, "kinetic_energy": "O 95%"}, {"frequency_cm-1": 567, "symmetry": "A2u (∥ c)", "relative_intensity": 0, "raman_active": false, "kinetic_energy": "O 94%", "motion": "stretches Te–O"}, {"frequency_cm-1": 592, "symmetry": "A1g", "relative_intensity": null, "raman_active": true, "kinetic_energy": "O 100%", "motion": "stretches Pt–O"}, {"frequency_cm-1": 593, "symmetry": "Eu (⊥ c)", "relative_intensity": 2, "raman_active": false, "kinetic_energy": "O 98%", "motion": "stretches Te–O"}, {"frequency_cm-1": 598, "symmetry": "A2u (∥ c)", "relative_intensity": 24, "raman_active": false, "kinetic_energy": "O 81%", "motion": "stretches Pt–O"}, {"frequency_cm-1": 603, "symmetry": "A1u", "relative_intensity": null, "raman_active": false, "kinetic_energy": "O 100%", "motion": "stretches Pt–O"}, {"frequency_cm-1": 603, "symmetry": "Eu (⊥ c)", "relative_intensity": 2, "raman_active": false, "kinetic_energy": "O 100%", "motion": "stretches Pt–O"}, {"frequency_cm-1": 607, "symmetry": "Eg", "relative_intensity": null, "raman_active": true, "kinetic_energy": "O 100%", "motion": "stretches Pt–O"}, {"frequency_cm-1": 637, "symmetry": "Eg", "relative_intensity": null, "raman_active": true, "kinetic_energy": "O 92%", "motion": "stretches Te–O"}, {"frequency_cm-1": 653, "symmetry": "A1u", "relative_intensity": null, "raman_active": false, "kinetic_energy": "O 99%", "motion": "stretches Te–O"}, {"frequency_cm-1": 663, "symmetry": "Eu (⊥ c)", "relative_intensity": 5, "raman_active": false, "kinetic_energy": "O 94%", "motion": "stretches Te–O"}, {"frequency_cm-1": 666, "symmetry": "A1g", "relative_intensity": null, "raman_active": true, "kinetic_energy": "O 100%", "motion": "stretches Te–O"}, {"frequency_cm-1": 691, "symmetry": "A2g", "relative_intensity": null, "raman_active": false, "kinetic_energy": "O 85%", "motion": "stretches Pt–O and Te–O"}]}, "structure": {"cell": {"a": 5.136, "c": 8.893}, "sites": [["Zn", "2b", 0, 0, 0], ["Pt", "2c", "1/3", "2/3", 0.25], ["Te", "2d", "2/3", "1/3", 0.25], ["O", "12i", 0.0091, 0.3541, 0.6317]], "relaxed_in": "r²SCAN", "starting_structure": "a calculated one from the Alexandria database"}, "ground_state": {"method": "r²SCAN", "program": "dft", "energy_above_hull_meV_per_atom": 9, "magnetic_order": "none"}, "notes_on_the_results": {"notes": ["The Born charges, as means over directions and each element's atoms, are 2.87 for Zn, 2.59 for Pt, 4.91 for Te and −1.73 for O. A line's dipole needn't follow from the mean Born charges, since their principal values run from 1.51 to 3.13 for Pt, from 3.02 to 5.86 for Te and from −2.56 to −0.80 for O.", "The remaining notes are on the crystal's structure and ground state.", "The crystal lies 9 meV per atom above another structure of this formula, one built by analogy with a form of NiPtTeO₆, in space group P4_2nm."]}, "run_times": {"this_property": ["r²SCAN DFPT Γ-point phonons, permittivity and Born charges with their ground state (18 atoms, 75 k-points, further k-points of its own for the field's response): 33 s on 16 vCPUs (AMD EPYC)."]}}